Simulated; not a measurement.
{"formula": "Y2Pt2In", "space_group": "P4/mbm", "property": "orbital make-up of the electronic states", "method": {"name": "r²SCAN, with Löwdin's projections of the states", "program": "our DFT code", "known_error": "In our tests on 61 crystals, our DFT code and VASP agreed within 0.05 eV on a centre and 1 point on a share nine times in ten, but another choice of orbitals often changes a share by 10 to 60% of itself, and typically moves a centre by 0.1 eV, or by 0.3 for an early metal's d and 0.7 for a metal's p."}, "notes": ["Our DFT code projects the states on free atoms' orbitals, made orthogonal by Löwdin's method, and our own script averages over energy, so counts and shares are approximate.", "A shell's centre is the mean energy of the middle 80% of its filled states, over all its element's atoms, and its marks are the means around their 10% and 90% points. Its count includes its share of the bonds, so a formally empty shell has one too.", "Energies are from the Fermi level, and states are counted down to −12 eV, or −17 for Y 4d, In 5s and In 5p. A shell may have gaps between its marks, so its centre is a mean and needn't be a level. Weight in a distant band can pull a mark far out, and the centre too.", "Densities of states are of both spins, and are converged to about 5%, except beside narrow peaks and in dips. Those at the Fermi level are averaged over about 0.1 eV, so beside a steep edge they take in its tail.", "The rest of the states lies in shells that aren't named, such as most elements' outer s, or in no orbital, as between the atoms. Most metals' empty p shells aren't projected on, so their neighbours' counts and shares take in part of that weight.", "The d shell of Y is wide enough to take in part of the neighbours' states, so its weight in the filled states and at the Fermi level can be too high.", "These states are calculated without spin–orbit coupling, which would split In 5p and Pt 5d."], "caution": "The crystal's structure or ground state is in some doubt; see the notes after the results.", "structure": {"cell": {"a": 7.718, "c": 3.691}, "sites": [["Y", "4g", 0.1702, 0.6702, 0], ["Pt", "4h", 0.3694, 0.8694, 0.5], ["In", "2b", 0, 0, 0.5]], "relaxed_in": "r²SCAN", "starting_structure": "a calculated one from the Materials Cloud three-dimensional crystals database, as copied in the data set Massive Atomic Diversity"}, "values": {"filled_shells": {"Y 4d": {"electrons_per_atom": 2.0, "centre_eV": -2.85, "lower_mark_eV": -5.3, "upper_mark_eV": -0.3}, "Pt 5d": {"electrons_per_atom": 9.0, "centre_eV": -3.35, "lower_mark_eV": -4.5, "upper_mark_eV": -2.1}, "In 5s": {"electrons_per_atom": 1.2, "centre_eV": -5.74, "lower_mark_eV": -7.4, "upper_mark_eV": -1.7}, "In 5p": {"electrons_per_atom": 2.3, "centre_eV": -2.48, "lower_mark_eV": -5.3, "upper_mark_eV": -0.2}}, "states_at_the_fermi_level_per_eV_per_atom": 0.59, "mean_states_per_eV_per_atom_in_ranges_from_the_fermi_level": {"−1.5 to 0 eV": 0.43, "−0.3 to 0 eV": 0.7, "0 to 0.3 eV": 0.53, "0 to 1.5 eV": 0.49}, "shares_at_the_fermi_level_percent": {"Y 4d": 45, "In 5p": 24, "Pt 5d": 13, "In 5s": 2, "the rest": 17}, "states_at_the_fermi_level_per_eV_per_atom_of_its_element": {"Y 4d": 0.66, "Pt 5d": 0.18, "In 5s": 0.044, "In 5p": 0.7}}, "ground_state": {"method": "r²SCAN", "program": "our DFT code", "energy_above_hull_meV_per_atom": 31, "magnetic_order": "none"}, "notes_on_the_results": {"notes": ["Within 1.5 eV of the Fermi level the density of states, per eV and atom and averaged over about 0.1 eV, is highest (0.70) at −0.10 eV. It stays above half of that from −0.78 to +1.13 eV. Within 1.5 eV of the Fermi level it is lowest (0.25) at −1.10 eV.", "The remaining notes are on the crystal's structure and ground state.", "Learned potentials relaxed some other structures of this formula and put them higher, and DFT didn't calculate them, so one may still be lower."]}, "run_times": {"this_property": ["Our DFT code, r²SCAN single point with density of states (10 atoms, 250 k-points, 1,458-point k-mesh for the density of states): 19 s on 16 vCPUs (AMD EPYC)."]}}